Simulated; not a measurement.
{"formula": "V12Si3As", "space_group": "Pmmm", "property": "magnetic moments under pressure", "method": {"name": "r²SCAN, from cells of slightly less and more volume with the shape and atoms relaxed, at 0 K", "program": "dft", "known_error": "In our tests of r²SCAN on three strongly magnetic metals, the net moment's fall with pressure was within 12% of the measured one in two of them, but three times too small in YFe₂, and in 29 crystals whose d ln m/d ln V was 1 or more, another meta-GGA found no magnetic order in half, and typically differed by a factor of two in the rest."}, "caution": "Some of these results are doubtful; see the notes after them.", "structure": {"cell": {"a": 4.688, "b": 4.688, "c": 9.36}, "sites": [["V", "2i", 0.251, 0, 0], ["V", "2j", 0.2433, 0, 0.5], ["V", "2r", 0, 0.5, 0.1254], ["V", "2r", 0, 0.5, 0.372], ["V", "4v", 0.5, 0.2462, 0.2473], ["Si", "1f", 0.5, 0.5, 0], ["Si", "2q", 0, 0, 0.2498], ["As", "1h", 0.5, 0.5, 0.5]], "relaxed_in": "r²SCAN", "starting_structure": "a guess, made by putting other elements into another crystal's structure, and relaxing or resizing it with learned potentials"}, "values": {"log_moment_slope_with_log_volume": null, "hydrostatic_bulk_modulus_GPa": null}, "ground_state": {"method": "r²SCAN", "program": "dft", "energy_above_hull_meV_per_atom": 1, "magnetic_order": "ferromagnetic", "kind_of_order_is_decided_in_this_method": false}, "notes_on_the_results": {"notes": ["Under pressure the cell's shape doesn't follow smoothly, so the numbers that follow may be far off, and don't count as results. With 2% less and more volume (steps of 0.02 in ln V), and the shape and atoms relaxed, in the same magnetic order, the pressure changes by +4.30 and −3.97 GPa, which is a bulk modulus of 207 GPa. Each 1% of volume changes a by 0.37%, b by 0.27% and c by 0.36%. The integral of the spin density's size, which is 0.10 μB per atom, changes by −1.60% when squeezed and by −0.18% when stretched. Those make no single slope, as where the spin state changes. The squeezed side alone gives a d ln m/d ln V of 0.80 and the stretched side −0.09, and neither counts as a result.", "The remaining notes are on the crystal's structure and ground state.", "The magnetic order is undecided, since the lowest states are too close to rank with confidence. DFT often gives a metal weak moments that the real one lacks, so this one's may not be real."]}, "run_times": {"this_property": ["r²SCAN relaxation in a fixed cell, 9 runs (16 atoms, 448 k-points, spin-polarised): from 81 s (3 steps) to 4.6 min (7 steps) on 16 vCPUs (Intel Xeon), summing to 25 min."]}}